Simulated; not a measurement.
{"formula": "CsIBr4", "space_group": "C2/c", "property": "effective masses", "method": {"name": "r²SCAN+rVV10 without spin–orbit coupling or phonons, as the bare bands' conductivity masses, averaged over each edge's carriers at 300 K", "program": "The DFT code and BoltzTraP2 26.3.1", "known_error": "We have no test on bands as narrow as its holes', whose masses depend strongly on the functional, and whose real carriers often hop as small polarons, while in our tests the electrons' masses of 12 semiconductors were 8% off HSE06's."}, "notes": ["A carrier's mass is the harmonic mean over directions.", "The distance to the next band is the least at one k-point, among the states within 0.1 eV of the edge.", "Spin–orbit coupling on its heavy atoms can change the masses markedly.", "Coordinates of k are in the reciprocal axes of the conventional cell.", "The remaining notes are on the crystal's structure and ground state.", "The gap of a halide in r²SCAN+rVV10 is typically 25 to 35% too narrow, by our tests."], "caution": "Some of these results are doubtful; see the notes after them.", "values": {"electron_mass_mₑ": 2.7, "electron_masses_by_direction_mₑ": {"at 2° from the normal to the bc plane": 1.4, "along b": 3.6, "at 2° from c": 9.7}, "electron_density_of_states_mass_mₑ": 7.9, "effective_density_of_conduction_states_at_300_K_per_cm3": 5.5e+20, "conduction_bottom_at": "near k = (0.41, 0.35, 0.14)", "distance_to_the_next_conduction_band_eV": 0.0, "hole_mass_mₑ": 3.4, "hole_masses_by_direction_mₑ": {"at 2° from the normal to the ab plane": 1.5, "at 2° from a": 7.2, "along b": 14}, "hole_density_of_states_mass_mₑ": 7.4, "effective_density_of_valence_states_at_300_K_per_cm3": 5e+20, "valence_top_at": "zone-boundary point k = (1, 0, 0)", "distance_to_the_next_valence_band_eV": 0.09}, "structure": {"cell": {"a": 13.093, "b": 6.19, "c": 11.167, "beta": 96.54}, "sites": [["Cs", "4e", 0, 0.2526, 0.25], ["I", "4c", 0.25, 0.25, 0], ["Br", "8f", 0.048, 0.2451, 0.9227], ["Br", "8f", 0.2234, 0.0827, 0.6505]], "relaxed_in": "r²SCAN+rVV10", "starting_structure": "a calculated one from the Alexandria database"}, "ground_state": {"method": "r²SCAN+rVV10", "program": "dft", "energy_above_hull_meV_per_atom": 0, "magnetic_order": "none"}, "notes_on_the_results": {"notes": ["With spin–orbit coupling the valence top is at Γ, so the holes' masses may differ from these."]}, "run_times": {"this_property": ["r²SCAN+rVV10 single point with band energies, 6 runs (12 atoms, 24 k-points): from 10 s (bands at 132 k-points) to 29 s (bands at 264 k-points) on 16 vCPUs, summing to 1.8 min.", "r²SCAN+rVV10 single point with band energies (12 atoms, 24 k-points, bands at 1 k-point): 15 s on 4 vCPUs (Intel Xeon).", "BoltzTraP2, band interpolation and Boltzmann transport (12 atoms, 8 bands, 664 irreducible k-points): 20 s on 4 vCPUs (AMD EPYC).", "Together these used 30 vCPU-minutes."]}}